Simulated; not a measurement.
{"formula": "LiMg4Os2H13", "space_group": "P6_3/mmc", "property": "point defect", "of": {"defect": "Li vacancy"}, "method": {"name": "DD-RSH-CAM supercell at one k-point, with the atoms held where r²SCAN left them after a search in PBEsol, and corrected for its size", "program": "VASP 6.6.1, with our DFT code for the band gap and the permittivities, and pydefect 0.10.1 for the correction"}, "notes": ["Charges from +3 to −1 were calculated, in a supercell of 160 atoms whose images lie 9.4 Å apart. There, at one mean-value k-point, away from Γ, VASP relaxed 14 defect structures with PBEsol, and then, with r²SCAN, the best at each charge that the defect held. A relaxation stops, often at its first step in the second functional, once it is predicted to gain under 4 meV more in the first or 8 meV in the second, and that gain is counted. One that runs out of steps may have up to 50 meV left. The size correction (after Kumagai and Oba) uses a static permittivity of 8.5 to 18.9 by axis.", "Only the nearest neighbours are listed, so longer bonds may be left out.", "The remaining notes are on the crystal's structure and ground state.", "The gap in r²SCAN is typically 20 to 30% too narrow, by our tests.", "With spin–orbit coupling a gap in r²SCAN is usually too narrow, so it needn't be nearer the real one than the gap without."], "caution": "Some of these results are doubtful; see the notes after them.", "structure": {"cell": {"a": 4.696, "c": 18.359}, "sites": [["Li", "2c", "1/3", "2/3", 0.25], ["Mg", "4e", 0, 0, 0.1493], ["Mg", "4f", "1/3", "2/3", 0.5525], ["Os", "4f", "1/3", "2/3", 0.1046], ["H", "2b", 0, 0, 0.25], ["H", "12k", 0.1648, 0.3296, 0.0514], ["H", "12k", 0.4992, 0.9984, 0.1604]], "relaxed_in": "r²SCAN", "starting_structure": "a calculated one from the Materials Project"}, "values": {"host_band_gap_eV": 5.81, "stable_charges": null, "transition_levels": [{"charges": "+3/+1", "above_valence_band_eV": null, "below_conduction_band_eV": null}, {"charges": "+1/-1", "above_valence_band_eV": 2.76, "below_conduction_band_eV": 3.04}]}, "ground_state": {"method": "r²SCAN", "program": "our DFT code", "energy_above_hull_meV_per_atom": 0, "magnetic_order": "none"}, "notes_on_the_results": {"notes": ["VASP then ran DD-RSH-CAM on six of the defect's structures and on the perfect cell, with the atoms held. Those are the states that were stable in r²SCAN or might become so, and the hybrid hasn't tested any other charge. The valence-band top is the perfect cell's highest level, moved by r²SCAN's step from its k-point to the true top, and the gap of 5.8 eV is DD-RSH-CAM's by our DFT code. These values leave out spin–orbit coupling, which narrows the ground state's gap by 0.13 eV. DD-RSH-CAM's share of exact exchange falls from 100% at short range to 24% at long range, which is the inverse of the crystal's electronic permittivity, and is half way between at 0.4 Å. Where a band edge is made of d levels whose shell isn't full, DD-RSH-CAM's gap can be far too wide: by 1 to 3 eV in the monoxides from MnO to NiO (Liu et al., 2020, J. Phys.: Condens. Matter 32, 015502). In our tests it is 0.7 eV too wide in TiO₂, whose shell is empty, and in LiCoO₂, whose cobalt has no moment, it is 6.5 eV where HSE06 gives 4.2.", "The study in r²SCAN has these doubts. At a charge of +3, but for the move of the valence-band top to HSE06's, holes are bound hardly more deeply than in the perfect crystal, if at all, and may lie on the host. So that charge isn't counted. Whether a charge more positive than +1 is stable isn't known, since that turns on an energy that this method can't give. The hybrid ran only on its structures, so a level beside a charge of +3 isn't settled here either.", "As the Fermi level rises through the gap, the defect's charge seems to go from +3 to +1, then −1. (+3/+1) isn't settled, and came out 2.10 eV above the valence-band top and 3.71 eV below the conduction-band bottom. It takes more than one electron at once (negative U), and there the charge +2 lies 0.31 eV higher. (+1/−1) lies 2.76 eV above the valence-band top and 3.04 eV below the conduction-band bottom. It takes more than one electron at once (negative U), and there the charge 0 lies 1.25 eV higher.", "Counting from the valence-band top, the study from r²SCAN's energies, in HSE06's gap of 4.6 eV, has (+3/+1) at 1.55 eV; (+1/−1) at 1.96 eV. That puts (+3/+1) 3.04 eV and (+1/−1) 2.63 eV below HSE06's conduction-band bottom. Not all of that study's levels are settled.", "At a charge of −1, its 6 nearest H (at first 2.13 Å away) move by under 0.05 Å on average. At a charge of +1, one H atom nearby moves 2.9 Å, and then has 1 Os at 1.67 Å and 1 H at 1.92 Å, while one other H atom moves 1.5 Å. At a charge of +3, one H atom nearby moves 2.8 Å, and then has 1 Os at 1.68 Å, while one other H atom moves 2.3 Å."], "on_the_method": {"known_error": "This sort of defect wasn't checked systematically, but donors' levels deeper than 0.1 eV were 0.4 eV from measured ones on average, and anion vacancies' 0.2 eV."}}, "run_times": {"this_property": ["Our DFT code, r²SCAN DFPT permittivity and Born charges with their ground state (40 atoms, 50 k-points, further k-points of its own for the field's response): 14 s on 16 vCPUs (AMD EPYC).", "Our DFT code, RPA@r²SCAN dielectric matrix at one q-point with its ground state (40 atoms, 4 k-points, 1,463 empty bands, 150 eV screening cutoff): 37 s on 16 vCPUs (AMD EPYC).", "Our DFT code, DD-RSH-CAM single point (40 atoms, 16 k-points): 41 s on 16 vCPUs (AMD EPYC).", "Our DFT code, DD-RSH-CAM's screened stand-in single point with band energies (40 atoms, 16 k-points, bands at 1 k-point): 40 s on 16 vCPUs (AMD EPYC).", "Our DFT code, HSE06 single point with band energies (40 atoms, 16 k-points, bands at 1 k-point): 35 s on 16 vCPUs (AMD EPYC).", "Our DFT code, r²SCAN single point with band energies (40 atoms, 72 k-points, bands at 4 k-points): 14 s on 4 vCPUs (AMD EPYC).", "Our DFT code, r²SCAN DFPT Γ-point phonons, permittivity and Born charges with their ground state (40 atoms, 50 k-points, further k-points of its own for the field's response): 68 s on 16 vCPUs (AMD EPYC).", "pydefect, finite-size charge corrections, 28 runs: 2 to 8 s each on 4 vCPUs, summing to 1.7 min.", "Its runs, timed or not, include those on the perfect crystal, and the semilocal search for the defect's structures."]}}